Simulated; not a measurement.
{"formula": "Tl2SnCl6", "space_group": "Fm-3m", "property": "electric field gradients and quadrupole couplings", "method": {"name": "r²SCAN+rVV10", "program": "dft", "known_error": "In our tests on 74 crystals, 83 quadrupole couplings of various elements lay typically 10% from the measured ones, and within 25% four times in five, though small ones can be far off."}, "notes": ["The gradients are for atoms at rest. Vzz is the tensor's principal value of largest size. A coupling is the size of eQVzz/h, for the isotope's tabulated quadrupole moment Q (Stone, IAEA, INDC(NDS)-0833, 2021).", "Spin–orbit coupling is left out, which can move the gradients at and beside Tl and Sn. In our tests it moved some heavy elements' by next to nothing, and Bi's in Bi₂Se₃ by over half.", "The remaining notes are on the crystal's structure and ground state.", "Without spin–orbit coupling, the gap in r²SCAN+rVV10 of a halide of Tl or Pb is typically about 10% too narrow."], "structure": {"cell": {"a": 9.87}, "sites": [["Tl", "8c", 0.25, 0.25, 0.25], ["Sn", "4a", 0, 0, 0], ["Cl", "24e", 0.247, 0, 0]], "relaxed_in": "r²SCAN+rVV10", "starting_structure": "a measured one from the Crystallography Open Database"}, "values": {"sites": {"Tl": {"Vzz_1e21_V_per_m2": 0.0}, "Sn": {"Vzz_1e21_V_per_m2": 0.0}, "Cl": {"Vzz_1e21_V_per_m2": 14.8, "asymmetry": 0.0, "Vzz_axis": "along ⟨100⟩ (towards a neighbouring Sn)", "isotope": "35Cl", "quadrupole_coupling_size_MHz": 29.1, "highest_NQR_line_MHz": 14.6}}}, "ground_state": {"method": "r²SCAN+rVV10", "program": "dft", "energy_above_hull_meV_per_atom": 0, "magnetic_order": "none"}, "notes_on_the_results": {"notes": ["Among the atoms of Cl, Vzz lies along 3 different directions.", "By Löwdin's projections, Cl's p orbital along the axis of Vzz holds 1.63 electrons, and the two across it 1.89 each on average. These counts move charge from anions to cations, so they compare only between sites with like neighbours, and to about 0.03 electron. In our tests such counts followed large changes of a gradient, but not always those of about 10%."]}, "run_times": {"this_property": ["r²SCAN+rVV10 single point with electric field gradients (9 atoms, 6×6×6 k-mesh): 8 s on 4 vCPUs (AMD EPYC).", "r²SCAN+rVV10 single point (9 atoms, 6×6×6 k-mesh): 9 s on 4 vCPUs (AMD EPYC).", "Together these used 68 vCPU-seconds."]}}